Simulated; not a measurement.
{"formula": "InSiSe3", "space_group": "P-31m", "property": "Seebeck coefficient against doping and temperature", "of": {"carriers": "holes"}, "method": {"name": "Boltzmann equation at a constant relaxation time, on HSE06's bands with spin–orbit coupling, as our own script fitted them to its levels and r²SCAN's", "program": "The DFT code and BoltzTraP2 26.3.1"}, "notes": ["BoltzTraP2 interpolated the bands from 228 k-points that symmetry leaves distinct, and misses further points near the edges by about 1 meV.", "Each mass is that of one parabolic band with as many holes and the same conductivity or Seebeck coefficient.", "The values without an axis are for grains of all orientations side by side.", "While one sign of carrier conducts, the coefficient depends on how the relaxation time changes with energy, and not on its length. The second set of values has scattering in proportion to the density of states, which in doped crystals missed measurements by more, nearly always falling short, and sometimes had the wrong sign.", "The highest power factor is sought among the dopings of 10¹⁷ to 10²¹ per cm³ that give the coefficient the carriers' own sign, and leave the Fermi level within 0.5 eV of the gap.", "Doping only moves the Fermi level in the static crystal's bands, which is crude at 10²¹ per cm³. Phonon drag and polarons are left out, and whether the crystal can be so doped or so heated isn't calculated.", "The remaining notes are on the crystal's structure and ground state.", "The gap in r²SCAN+rVV10 is typically 20 to 30% too narrow, by our tests."], "caution": "Some of these results are doubtful; see the notes after them.", "structure": {"cell": {"a": 6.519, "c": 6.788}, "sites": [["In", "2c", "1/3", "2/3", 0], ["Si", "2e", 0, 0, 0.1677], ["Se", "6k", 0.3362, 0, 0.2608]], "relaxed_in": "r²SCAN+rVV10", "starting_structure": "a calculated one, made by putting other elements into a structure from the Materials Project or the Crystallography Open Database and relaxing it with the learned potential PET-OMat"}, "values": {"net_doping_per_cm3": [1e+18, 1e+19, 1e+20, 1e+21], "seebeck_coefficient_microvolt_per_K": {"300 K": [619, 421, 226, 71], "600 K": [699, 501, 304, 124], "900 K": [744, 546, 348, 158]}, "seebeck_coefficient_with_scattering_by_density_of_states_microvolt_per_K": {"300 K": [592, 394, 198, 39], "600 K": [657, 458, 261, 78], "900 K": [693, 498, 301, 110]}, "seebeck_coefficient_by_axis_microvolt_per_K": {"a": {"300 K": [651, 453, 256, 87], "600 K": [728, 530, 332, 140], "900 K": [766, 568, 369, 173]}, "c": {"300 K": [601, 403, 206, 53], "600 K": [674, 476, 279, 102], "900 K": [720, 521, 324, 138]}}, "conductivity_over_relaxation_time_1e18_per_ohm_m_s": {"300 K": [0.03, 0.3, 3.0, 29], "600 K": [0.029, 0.29, 2.9, 27], "900 K": [0.026, 0.26, 2.6, 24]}, "conductivity_over_relaxation_time_by_axis_1e18_per_ohm_m_s": {"a": {"300 K": [0.017, 0.17, 1.7, 23], "600 K": [0.02, 0.2, 2.1, 22], "900 K": [0.02, 0.2, 2.1, 21]}, "c": {"300 K": [0.058, 0.58, 5.6, 39], "600 K": [0.046, 0.46, 4.5, 35], "900 K": [0.037, 0.37, 3.6, 29]}}, "undoped_seebeck_coefficient_microvolt_per_K": {"900 K": -611}, "undoped_seebeck_coefficient_with_scattering_by_density_of_states_microvolt_per_K": {"900 K": -862}, "undoped_seebeck_coefficient_by_axis_microvolt_per_K": {"a": {"900 K": -685}, "c": {"900 K": -452}}, "undoped_conductivity_over_relaxation_time_1e18_per_ohm_m_s": {"900 K": 0.0004}, "undoped_conductivity_over_relaxation_time_by_axis_1e18_per_ohm_m_s": {"a": {"900 K": 0.00041}, "c": {"900 K": 0.00038}}, "undoped_carriers_of_each_sign_per_cm3": {"900 K": 2300000000000000.0}, "fermi_level_below_the_valence_band_top_eV": {"300 K": [-0.13, -0.07, 0.0, 0.13], "600 K": [-0.3, -0.18, -0.06, 0.11], "900 K": [-0.5, -0.32, -0.14, 0.07]}, "conductivity_mass_in_electron_masses": {"300 K": [0.93, 0.93, 0.93, 0.98], "600 K": [0.98, 0.98, 0.99, 1.1], "900 K": [1.1, 1.1, 1.1, 1.2]}, "seebeck_mass_in_electron_masses": {"300 K": [2.6, 2.6, 2.6, 2.5], "600 K": [2.5, 2.5, 2.4, 2.4], "900 K": [2.3, 2.3, 2.3, 2.2]}, "highest_power_factor_over_relaxation_time_1e10_W_per_m_K2_s": {"300 K": 18, "600 K": 42, "900 K": 59}, "doping_at_that_power_factor_per_cm3": {"300 K": 3e+20, "600 K": 7e+20, "900 K": 8e+20}, "seebeck_coefficient_at_that_power_factor_microvolt_per_K": {"300 K": 147, "600 K": 154, "900 K": 173}, "gap_of_these_bands_eV": 1.62}, "ground_state": {"method": "r²SCAN+rVV10", "program": "dft", "energy_above_hull_meV_per_atom": 0, "magnetic_order": "none"}, "notes_on_the_results": {"notes": ["The bands are r²SCAN's, corrected by a fit to HSE06's own levels at 37 k-points. Near the edges the fit misses a point that is left out of it by about 2 meV, on average.", "The bands have a gap of 1.62 eV, against a gap of 1.27 eV in r²SCAN with spin–orbit coupling.", "Within 0.3 eV of their top, the valence bands have maxima at a point near k = (0.39, 0.22, 0.15) (2 valleys), at a point near k = (0.33, 0.33, 0.1) (2 valleys, 0.07 eV lower) and at A (one valley, 0.14 eV lower). Here k is in the reciprocal axes of the conventional cell. Valleys with a barrier of under 15 meV between them count as one.", "The undoped values hang on the gap, and the coefficient above all on the assumption that electrons and holes have the same relaxation time. At 900 K they hold only for a perfect crystal, since a real one's defects can outnumber so few carriers. At 900 K the coefficient can be tens of μV/K off, since the sums count no state over 18 kT from the Fermi level. At 300 and 600 K the gap is too wide for the sums to give them."], "on_the_method": {"known_error": "In our only tests with gaps over 1 eV in r²SCAN, on three oxides and TiCoSb, whose gaps reach 2.2 eV, it fell short of all 14 measured coefficients, typically by a third."}}, "run_times": {"this_property": ["r²SCAN single point, 2 runs (10 atoms): 7 s (4×4×4 k-mesh) and 15 s (192 k-points) on 4 vCPUs (Intel Xeon).", "r²SCAN single point with band energies, 3 runs (10 atoms, 4×4×4 k-mesh): from 7 s (bands at 15 k-points) to 13 s (bands at 55 k-points) on 4 vCPUs (Intel Xeon 6975P-C), summing to 30 s.", "r²SCAN+SOC single point with band energies, 8 runs (10 atoms, 4×4×4 k-mesh): from 10 s (bands at 7 k-points) to 29 s (bands at 76 k-points) on 16 vCPUs (AMD EPYC), summing to 2.5 min.", "Gaussian-process model of a hybrid's correction to the bands, 3 runs: 1 to 2 s each on 4 vCPUs, summing to 5 s.", "HSE06+SOC single point with band energies, 3 runs (10 atoms, 3×3×3 k-mesh, light settings): from 2.4 min (bands at 9 k-points) to 3.1 min (bands at 12 k-points) on 16 vCPUs (AMD EPYC), summing to 7.8 min.", "BoltzTraP2, band interpolation and Boltzmann transport (10 atoms, 7 bands, 228 irreducible k-points): 11 s on 4 vCPUs (AMD EPYC).", "BoltzTraP2, band interpolation and search for valleys (10 atoms, 7 bands, 228 irreducible k-points): 8 s on 4 vCPUs (AMD EPYC).", "Together these used 2.8 vCPU-hours."]}}